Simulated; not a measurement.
{"formula": "Al8SiO14", "space_group": "Pmc2_1", "property": "dielectric response", "method": {"name": "r²SCAN perturbation theory, at 0 K", "program": "dft", "known_error": "In our tests against measurements, in r²SCAN, electronic permittivities of main-group and closed-shell compounds were typically 4% too high (65 crystals), and static ones under 20 were 4% off (85, mostly measured at room temperature)."}, "notes": ["The indices and the reflectance, at normal incidence, hold well below the gap and above the vibrations, and the polarisability is by Clausius and Mossotti's relation. A single permittivity is a mean over directions, and the single index and the reflectance follow from the mean electronic permittivity. The principal indices are listed lowest first, and the birefringence is their spread.", "Tensors have x along a and y in the plane of a and b, and a Born tensor is that of the atom at its site's listed position, with a row for each direction of the field. An element's sites are numbered in the structure's order.", "The listed frequencies are harmonic, at Γ and transverse, with each degenerate set given once. Stability away from Γ wasn't calculated.", "The static permittivity is for a cell that keeps its shape, so it leaves out any part from a piezoelectric strain.", "The remaining notes are on the crystal's structure and ground state.", "The gap in r²SCAN is typically 20 to 30% too narrow, by our tests."], "structure": {"cell": {"a": 2.938, "b": 7.688, "c": 22.99}, "sites": [["Al", "2a", 0, -0.003, 0], ["Al", "2a", 0, 0.0632, 0.1306], ["Al", "2a", 0, 0.1047, 0.7964], ["Al", "2a", 0, 0.4414, 0.6987], ["Al", "2a", 0, 0.4845, 0.825], ["Al", "2b", 0.5, 0.2684, 0.5858], ["Al", "2b", 0.5, 0.2302, 0.2442], ["Al", "2b", 0.5, 0.2459, 0.9108], ["Si", "2a", 0, 0.3737, 0.0292], ["O", "2a", 0, 0.1611, 0.8708], ["O", "2a", 0, 0.1587, 0.1964], ["O", "2a", 0, 0.2028, 0.5352], ["O", "2a", 0, 0.1802, 0.0597], ["O", "2a", 0, 0.3202, 0.7657], ["O", "2a", 0, 0.3447, 0.6295], ["O", "2a", 0, 0.3165, 0.2896], ["O", "2a", 0, 0.3426, 0.9605], ["O", "2b", 0.5, 0.0059, 0.2797], ["O", "2b", 0.5, 0.0523, 0.6199], ["O", "2b", 0.5, 0.0488, 0.964], ["O", "2b", 0.5, 0.4492, 0.8653], ["O", "2b", 0.5, 0.4409, 0.2008], ["O", "2b", 0.5, 0.4699, 0.0471]], "relaxed_in": "r²SCAN", "starting_structure": "a calculated one from the Materials Project"}, "values": {"static_permittivity": 6.28, "electronic_permittivity": 2.64, "ionic_permittivity": 3.64, "refractive_index": 1.62, "principal_refractive_indices": [1.615, 1.615, 1.641], "birefringence": 0.026, "reflectance_below_the_gap": 0.056, "electronic_polarisability_Å3_per_formula_unit": 21.9, "static_permittivity_tensor": [[6.4, 0, 0], [0, 6.39, 0], [0, 0, 6.04]], "electronic_permittivity_tensor": [[2.69, 0, 0], [0, 2.61, 0], [0, 0, 2.61]], "born_charges_e": [{"site": "Al1", "mean": 2.58, "tensor": [[2.7, 0, 0], [0, 2.63, -0.28], [0, -0.32, 2.4]]}, {"site": "Al2", "mean": 2.6, "tensor": [[2.7, 0, 0], [0, 2.36, 0.07], [0, 0.16, 2.73]]}, {"site": "Al3", "mean": 2.66, "tensor": [[2.69, 0, 0], [0, 2.77, 0.34], [0, 0.3, 2.53]]}, {"site": "Al4", "mean": 2.58, "tensor": [[2.66, 0, 0], [0, 2.31, 0.13], [0, 0.15, 2.76]]}, {"site": "Al5", "mean": 2.57, "tensor": [[2.68, 0, 0], [0, 2.5, -0.35], [0, -0.42, 2.52]]}, {"site": "Al6", "mean": 2.93, "tensor": [[3.19, 0, 0], [0, 3.21, 0.11], [0, -0.02, 2.38]]}, {"site": "Al7", "mean": 2.94, "tensor": [[3.19, 0, 0], [0, 3.2, 0.01], [0, -0.02, 2.44]]}, {"site": "Al8", "mean": 2.98, "tensor": [[3.15, 0, 0], [0, 2.23, -0.21], [0, -0.32, 3.56]]}, {"site": "Si", "mean": 3.27, "tensor": [[3.69, 0, 0], [0, 3.15, 0.27], [0, 0.12, 2.98]]}, {"site": "O1", "mean": -1.86, "tensor": [[-1.93, 0, 0], [0, -1.33, -0.2], [0, -0.19, -2.31]]}, {"site": "O2", "mean": -1.8, "tensor": [[-1.94, 0, 0], [0, -1.55, -0.35], [0, -0.35, -1.9]]}, {"site": "O3", "mean": -1.8, "tensor": [[-1.94, 0, 0], [0, -1.95, -0.46], [0, -0.32, -1.52]]}, {"site": "O4", "mean": -1.78, "tensor": [[-1.3, 0, 0], [0, -2.12, 0.39], [0, 0.32, -1.92]]}, {"site": "O5", "mean": -1.8, "tensor": [[-1.39, 0, 0], [0, -2.03, 0.29], [0, 0.21, -1.98]]}, {"site": "O6", "mean": -1.83, "tensor": [[-1.93, 0, 0], [0, -1.6, -0.41], [0, -0.35, -1.95]]}, {"site": "O7", "mean": -1.82, "tensor": [[-1.93, 0, 0], [0, -1.97, -0.42], [0, -0.36, -1.55]]}, {"site": "O8", "mean": -1.79, "tensor": [[-1.79, 0, 0], [0, -1.22, -0.29], [0, -0.29, -2.35]]}, {"site": "O9", "mean": -1.81, "tensor": [[-2.0, 0, 0], [0, -2.06, 0.48], [0, 0.52, -1.36]]}, {"site": "O10", "mean": -1.77, "tensor": [[-2.03, 0, 0], [0, -1.9, 0.3], [0, 0.21, -1.39]]}, {"site": "O11", "mean": -1.73, "tensor": [[-1.99, 0, 0], [0, -1.5, 0.4], [0, 0.52, -1.69]]}, {"site": "O12", "mean": -1.74, "tensor": [[-2.0, 0, 0], [0, -1.46, 0.37], [0, 0.57, -1.78]]}, {"site": "O13", "mean": -1.75, "tensor": [[-2.01, 0, 0], [0, -1.82, 0.27], [0, 0.15, -1.41]]}, {"site": "O14", "mean": -1.83, "tensor": [[-2.47, 0, 0], [0, -1.83, -0.46], [0, -0.44, -1.2]]}], "infrared_active_frequencies_cm-1": [60, 74, 94, 106, 120, 123, 136, 148, 148, 162, 172, 181, 185, 190, 200, 205, 212, 213, 219, 225, 226, 232, 236, 242, 247, 258, 268, 271, 281, 284, 298, 302, 313, 321, 333, 337, 338, 346, 350, 356, 361, 378, 380, 385, 389, 394, 402, 408, 408, 425, 435, 443, 448, 449, 453, 475, 475, 482, 489, 498, 504, 511, 525, 528, 538, 538, 550, 561, 564, 576, 580, 585, 589, 592, 595, 613, 634, 639, 698, 705, 708, 715, 716, 721, 739, 742, 750, 753, 770, 782, 784, 786, 797, 809, 837, 838, 839, 846, 853, 855, 860, 869, 891, 899, 906, 937, 960, 961, 1001, 1013, 1065, 1084], "permittivity_that_each_adds": [0.0, 0.0, 0.01, 0.04, 0.01, 0.01, 0.03, 0.04, 0.01, 0.0, 0.03, 0.0, 0.03, 0.05, 0.02, 0.01, 0.01, 0.0, 0.0, 0.01, 0.02, 0.01, 0.05, 0.04, 0.0, 0.08, 0.05, 0.01, 0.0, 0.0, 0.0, 0.05, 0.01, 0.02, 0.0, 0.02, 0.0, 0.0, 0.11, 0.08, 0.04, 0.02, 0.0, 0.09, 0.02, 0.0, 0.17, 0.0, 0.02, 0.01, 0.0, 0.01, 0.02, 0.0, 0.02, 0.07, 0.27, 0.03, 0.01, 0.23, 0.14, 0.01, 0.02, 0.2, 0.1, 0.14, 0.15, 0.01, 0.15, 0.01, 0.01, 0.0, 0.0, 0.0, 0.0, 0.0, 0.01, 0.0, 0.0, 0.03, 0.01, 0.0, 0.03, 0.0, 0.01, 0.0, 0.03, 0.06, 0.09, 0.03, 0.07, 0.01, 0.04, 0.02, 0.03, 0.04, 0.0, 0.07, 0.02, 0.0, 0.04, 0.04, 0.04, 0.01, 0.0, 0.01, 0.0, 0.02, 0.01, 0.0, 0.01, 0.0], "other_optical_frequencies_cm-1": [68, 70, 185, 194, 208, 217, 246, 257, 275, 323, 331, 361, 379, 403, 475, 564, 784, 797, 838, 860, 869, 891], "highest_polar_longitudinal_frequency_cm-1": 1084}, "ground_state": {"method": "r²SCAN", "program": "dft", "energy_above_hull_meV_per_atom": 104, "magnetic_order": "none"}, "notes_on_the_results": {"notes": ["Of the 3.64 that the ions add to the mean permittivity, 0.27 comes from the vibration at 475 cm⁻¹ (kinetic energy 61% O and 39% Al). The lowest vibration that adds 0.1 or more is at 350 cm⁻¹ (62% O and 35% Al), and adds 0.11. The polar vibrations' mean frequency, weighted by what each adds and taken over inverse squares, is 379 cm⁻¹. That leaves out those under 136 cm⁻¹, which together add only 0.07.", "The lowest optical vibration's kinetic energy is 46% O and 46% Al, and the highest one's 62% O and 34% Si."]}, "run_times": {"this_property": ["r²SCAN DFPT Γ-point phonons, permittivity and Born charges with their ground state (46 atoms, 24 k-points, further k-points of its own for the field's response): 3.2 min on 16 vCPUs (AMD EPYC)."]}}